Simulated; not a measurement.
{"formula": "CsK4GaO4", "space_group": "Pbca", "property": "effective masses", "method": {"name": "r²SCAN without spin–orbit coupling or phonons, as the bare bands' conductivity masses, averaged over each edge's carriers at 300 K", "program": "The DFT code and BoltzTraP2 26.3.1", "known_error": "We have no test on bands as narrow as its holes', whose masses depend strongly on the functional, and whose real carriers often hop as small polarons, while in our tests the electrons' masses of 12 semiconductors were 8% off HSE06's."}, "notes": ["A carrier's mass is the harmonic mean over directions.", "The distance to the next band is the least at one k-point, among the states within 0.1 eV of the edge.", "A density-of-states mass gives the effective density of states at 300 K, and can lie under the conductivity mass where a band isn't parabolic.", "Values are capped at 50 mₑ. A heavier mass is only rough, and the interpolation's noise can make it far too light.", "Coordinates of k are in the reciprocal axes of the conventional cell.", "The remaining notes are on the crystal's structure and ground state.", "The gap in r²SCAN is typically 20 to 30% too narrow, by our tests."], "structure": {"cell": {"a": 6.643, "b": 20.917, "c": 11.476}, "sites": [["Cs", "8c", 0.0805, 0.0032, 0.1552], ["K", "8c", 0.0922, 0.7467, 0.5823], ["K", "8c", 0.0913, 0.6784, 0.3277], ["K", "8c", 0.0941, 0.1376, 0.7034], ["K", "8c", 0.0963, 0.0671, 0.4402], ["Ga", "8c", 0.1987, 0.1286, 0.9663], ["O", "8c", 0.084, 0.6212, 0.5397], ["O", "8c", 0.1826, 0.5564, 0.8958], ["O", "8c", 0.2202, 0.6357, 0.1236], ["O", "8c", 0.2201, 0.7029, 0.8831]], "relaxed_in": "r²SCAN", "starting_structure": "a calculated one from the Materials Project"}, "values": {"electron_mass_mₑ": 0.43, "electron_masses_by_direction_mₑ": {"along a": 0.41, "along c": 0.43, "along b": 0.45}, "electron_density_of_states_mass_mₑ": 0.42, "effective_density_of_conduction_states_at_300_K_per_cm3": 6.9e+18, "conduction_bottom_at": "Γ", "distance_to_the_next_conduction_band_eV": 0.32, "hole_mass_mₑ": 20, "hole_masses_by_direction_mₑ": {"along b": 8.4, "along c": "over 50", "along a": "over 50"}, "hole_density_of_states_mass_mₑ": 18, "effective_density_of_valence_states_at_300_K_per_cm3": 1.8e+21, "valence_top_at": "near k = (0.41, 0, 0)", "distance_to_the_next_valence_band_eV": 0.0}, "ground_state": {"method": "r²SCAN", "program": "dft", "energy_above_hull_meV_per_atom": 0, "magnetic_order": "none"}, "notes_on_the_results": {"notes": ["Holes, whose edge lies at a point near k = (0.41, 0, 0): 8.42 mₑ along b, 64 along c and 81 along a, with a harmonic mean of 20.5. Their density-of-states mass, with all bands and valleys, is 17.5 mₑ. At the edge's own wavevector, the next band lies 0.01 eV lower. Among the states within 0.1 eV of the edge, that vertical distance falls to zero."]}, "run_times": {"this_property": ["r²SCAN single point with band energies, 7 runs (80 atoms, 6 k-points): from 13 s (bands at 1 k-point) to 8.5 min (bands at 320 k-points) on 16 vCPUs, summing to 24 min.", "BoltzTraP2, band interpolation and Boltzmann transport (80 atoms, 54 bands, 207 irreducible k-points): 10 s on 4 vCPUs (AMD EPYC).", "Together these used 6.3 vCPU-hours."]}}